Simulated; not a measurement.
{"material": "amorphous As₅₀Ge₂₀Te₃₀", "nominal_atomic_percent": {"As": 50.0, "Ge": 20.0, "Te": 30.0}, "how_its_cells_were_made": "A learned potential (a NEP) cooled 6 melts of about 100 atoms (starting temperature 1200 K) at 0.7 K/ps, under 0.3 GPa, and another, PET-MAD, annealed them. VASP, in r²SCAN+rVV10 without spin, then relaxed each glass's atoms and volume at 0 K. The melts were cooled under a load, which was chosen to bring six trial glasses near their measured densities. So fast a quench leaves more disorder than a real glass has, and the composition may really crystallise or unmix.", "cell": "Number 1 of 6. One cell's values scatter about the glass's.", "atoms_in_the_cell": {"As": 50, "Ge": 20, "Te": 30}, "structure": {"method": "A learned potential's quench, last relaxed in r²SCAN+rVV10 by our DFT code.", "cubic_cell_side_angstrom": 14.242, "positions_angstrom": {"As": [[5.2, 10.44, 11.11], [1.76, 2.46, 0.46], [7.19, 6.24, 5.29], [6.69, 11.19, 14.03], [12.5, 0.81, 12.22], [0.16, 8.57, 4.48], [6.23, 8.16, 4.13], [3.59, 7.37, 12.79], [0.81, 1.29, 3.66], [2.38, 2.91, 10.76], [0.35, 9.0, 6.93], [12.36, 12.59, 12.12], [8.45, 1.08, 5.44], [8.99, 9.6, 6.59], [10.76, 12.78, 5.87], [1.85, 0.21, 13.63], [3.78, 1.5, 2.59], [6.72, 9.94, 5.84], [4.61, 10.17, 0.61], [10.14, 10.69, 4.7], [10.26, 7.5, 3.77], [12.78, 1.5, 9.88], [9.31, 1.6, 9.17], [9.33, 7.22, 6.01], [4.16, 6.94, 10.43], [7.92, 5.98, 8.98], [3.08, 3.68, 13.01], [12.78, 12.03, 7.17], [10.19, 5.03, 0.8], [11.93, 13.4, 3.76], [7.09, 2.98, 4.69], [3.54, 11.77, 2.21], [13.6, 0.27, 5.35], [1.72, 5.77, 13.15], [2.25, 5.33, 10.16], [3.63, 8.8, 7.62], [13.84, 10.93, 3.83], [0.42, 3.3, 7.34], [1.57, 1.18, 7.39], [5.88, 0.35, 11.8], [10.39, 12.69, 13.62], [13.37, 4.75, 4.13], [8.15, 8.19, 2.54], [0.53, 12.35, 5.69], [12.26, 9.62, 7.16], [6.08, 8.73, 7.92], [3.64, 11.26, 12.85], [1.97, 5.28, 7.74], [5.97, 6.28, 7.44], [8.91, 12.14, 11.66]], "Ge": [[11.17, 6.56, 9.75], [8.35, 0.27, 11.21], [13.08, 2.57, 2.92], [7.98, 6.31, 0.75], [1.1, 11.33, 1.86], [5.6, 12.72, 10.22], [8.34, 10.54, 1.53], [3.74, 13.88, 0.96], [6.46, 6.13, 11.04], [1.1, 3.42, 4.96], [2.12, 9.39, 12.54], [4.96, 2.32, 5.7], [8.37, 3.72, 9.97], [12.21, 9.86, 9.74], [3.42, 10.52, 9.35], [6.12, 2.47, 2.46], [5.94, 13.6, 14.07], [0.0, 6.78, 8.0], [13.82, 5.44, 1.8], [7.51, 0.81, 7.73]], "Te": [[3.59, 4.3, 4.71], [5.31, 2.13, 8.26], [6.56, 3.67, 11.88], [14.05, 3.61, 10.87], [7.64, 0.89, 1.07], [13.56, 7.34, 10.52], [9.99, 4.91, 3.41], [10.57, 4.53, 11.27], [2.74, 8.44, 3.94], [10.05, 1.57, 12.92], [5.81, 4.95, 1.41], [10.82, 1.33, 2.79], [11.99, 6.96, 0.59], [3.5, 10.49, 5.62], [1.05, 10.43, 10.38], [10.17, 2.73, 6.53], [7.43, 7.77, 12.9], [7.52, 12.49, 8.43], [10.85, 12.43, 9.88], [4.29, 0.02, 4.68], [0.33, 9.4, 0.21], [13.4, 3.21, 0.32], [3.66, 12.97, 8.44], [9.85, 8.72, 10.14], [14.15, 13.47, 0.89], [10.66, 10.23, 0.42], [0.68, 0.02, 9.57], [11.96, 5.72, 7.35], [8.2, 12.08, 3.58], [2.11, 5.93, 1.52]]}}, "density": {"method": "The volume that VASP's r²SCAN+rVV10 gave after the learned potential's quench.", "known_error": "It was about 4% under the measured density in 32 chalcogenide glasses and films.", "g_per_cm3": 5.19}, "thermal_conductivity": {"method": "Calculated by the harmonic theory of Allen and Feldman, in r²SCAN+rVV10 without spin, by our plane-wave PAW DFT code. That relaxed the cell's atoms again at its volume, to 0.003 eV/Å, and found its force constants by perturbation theory, at 300 eV and Γ. They were interpolated to 4×4×4 wavevectors. The long-ranged forces of the Born charges are left out in this cell, where the filled and empty levels at that k-point, which may be a defect's, lie within 0.5 eV, and the levels there are smeared by 0.05 eV. A mode's diffusivity sums its couplings to the others by the heat flux, and we gave that sum's delta function a Gaussian's standard deviation of 0.41 meV, which is four spacings of the lower half of the modes. The modes have Bose–Einstein statistics, and the structure is frozen at every temperature. Anharmonicity, the long free paths of sound waves, any electrons' heat and a film's interfaces are left out.", "known_error": "It usually reads low, and it failed its check on changes. For about 35 chalcogenide glasses and films at room temperature, it gave a median of about 0.75 of the measured value, and 0.6 to 1.15 for eight in ten. Most bulk selenides read about 0.7, as did Ge₂Sb₂Te₅, the best-measured film, while one laboratory's films and two Te-rich glasses mostly read high. It followed the changes among bulk Ge–Ga–Se glasses, but among like tellurides it did worse than assuming none. Other temperatures are unchecked, and many such glasses soften or crystallise below 600 K.", "at_300_k_w_per_m_k": 0.162, "along_x_y_and_z_at_300_k_w_per_m_k": [0.15, 0.166, 0.171], "by_temperature_w_per_m_k": {"100 K": 0.147, "150 K": 0.156, "200 K": 0.159, "250 K": 0.161, "300 K": 0.162, "400 K": 0.163, "500 K": 0.164, "600 K": 0.164}}, "run_times": ["r²SCAN+rVV10 relaxation, perturbation theory and Allen–Feldman sums in our DFT code (100 atoms): 1,091 s on 16 vCPUs (AMD EPYC)."]}